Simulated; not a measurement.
{"formula": "LiTl2AgTe2", "space_group": "Ibam", "property": "Bader charges", "method": {"name": "r²SCAN+rVV10, with Bader's analysis of the density", "program": "our DFT code", "known_error": "In our tests on over 100 crystals, our DFT code's and VASP's mean charges of an element differed by 0.01 e in the median, and by about 0.3 e at most, in perchlorates, where our DFT code's match a calculation with all the electrons."}, "notes": ["A Bader charge is not an oxidation state: in a salt it's usually smaller, and in an alloy it also counts how the atoms share the space.", "Our own script averages the atoms' charges, and gives any maximum of the density on a bond between two like atoms of a non-metal or metalloid to those atoms.", "The values leave out spin–orbit coupling.", "The remaining notes are on the crystal's structure and ground state.", "r²SCAN+rVV10 puts Cu's and Ag's filled d levels too high, so such a compound's gap is typically 0.6 to 1.1 eV too narrow, and can close.", "With spin–orbit coupling a gap in r²SCAN+rVV10 is usually too narrow, so it needn't be nearer the real one than the gap without."], "structure": {"cell": {"a": 6.598, "b": 15.728, "c": 6.585}, "sites": [["Li", "4a", 0, 0, 0.25], ["Tl", "8j", 0.2333, 0.3289, 0], ["Ag", "4b", 0.5, 0, 0.25], ["Te", "8j", 0.2386, 0.1047, 0]], "relaxed_in": "r²SCAN+rVV10", "starting_structure": "a calculated one from the Alexandria database"}, "values": {"mean_charges_e": {"Li": 0.88, "Tl": 0.43, "Ag": 0.11, "Te": -0.92}, "mean_basin_volumes_Å3": {"Li": 3.9, "Tl": 32.5, "Ag": 21.0, "Te": 40.4}}, "ground_state": {"method": "r²SCAN+rVV10", "program": "our DFT code", "energy_above_hull_meV_per_atom": 21, "magnetic_order": "none"}, "run_times": {"this_property": ["Our DFT code, r²SCAN+rVV10 single point with Bader charges (12 atoms, 120 k-points): 76 s on 4 vCPUs (Intel Xeon)."]}}